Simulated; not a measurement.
{"formula": "Ag2CuO2", "space_group": "Immm", "property": "relaxed structure and formation energy", "method": {"name": "r²SCAN+U (U = 3 eV on Cu)", "program": "dft", "known_error": "On oxides, oxysalts and halides of mono- and divalent Cu in our tests, each left out of the fit of its elements' energies, it missed measured formation enthalpies by 0.02 eV per atom on average. Its competing phases and elements may have used any of our builds. Put on one zero, their energies agreed within 0.13 meV per atom in nine of ten, but about one magnetic run in fifty ended in another state."}, "notes": ["A learned potential took the relaxation's first steps, and DFT finished it. No distortion of lower symmetry was looked for, except any that an order of spins or orbitals brings, so the crystal may be unstable against one.", "The hull is built from a list of measured and predicted phases of these elements, in the same method. Most of those were relaxed by a learned potential and then loosely by DFT, which in a few left the potential's cell as it was.", "The energies of the metals with a U, and of O₂, F₂ and Cl₂, each have a shift that is fitted to measured formation enthalpies.", "The states at the Fermi level are averaged over about 0.1 eV.", "The formation energy is relative to fcc Ag, Cu's fitted energy and O₂'s fitted energy.", "The relaxed crystal is itself among the listed phases, one from the Materials Project.", "r²SCAN+U can choose the wrong magnetic order, or give one to a crystal that really has none."], "caution": "Some of these results are doubtful; see the notes after them.", "structure": {"cell": {"a": 2.919, "b": 4.425, "c": 10.011}, "sites": [["Ag", "4i", 0, 0, 0.3518], ["Cu", "2a", 0, 0, 0], ["O", "4j", 0.5, 0, 0.1315]], "relaxed_in": "r²SCAN+U (U = 3 eV on Cu)", "before_relaxation": {"source": "a calculated one from the Materials Project", "space_group": "Immm", "cell": {"a": 2.944, "b": 4.523, "c": 10.061}, "sites": [["Ag", "4i", 0, 0, 0.3508], ["Cu", "2a", 0, 0, 0], ["O", "4j", 0.5, 0, 0.1301]]}}, "values": {"formation_energy_eV_per_atom": -0.394, "energy_above_hull_meV_per_atom": 49, "band_gap_eV": 0.0, "states_at_fermi_level_per_eV_per_atom": 0.13, "unenhanced_sommerfeld_coefficient_mJ_per_K2_per_mol_of_atoms": 0.3, "density_g_per_cm3": 8.0, "volume_Å3_per_atom": 12.93, "magnetic_order": "antiferromagnetic", "kind_of_order_is_decided_in_this_method": true, "net_moment_μB_per_formula_unit": 0.0, "dimensions_of_bonding": 3, "is_polar": false, "nearest_neighbours_Å": {"Cu–O": 1.97, "Ag–O": 2.22}, "neighbours": {"Ag": "4 O (2 at 2.22 and 2 at 2.64 Å, the nearest two 171° apart), 3 Ag (2 at 2.92 and 1 at 2.97 Å) and 4 Cu at 3.04 Å", "Cu": "4 O at 1.97 Å, 2 Cu at 2.92 Å and 8 Ag at 3.04 Å", "O": "2 Cu at 1.97 Å (96° apart) and 4 Ag (2 at 2.22 and 2 at 2.64 Å)"}, "lowest_mixture_of_other_formulas": [{"formula": "Ag2O", "space_group": "Pn-3m", "share_of_atoms": 0.6, "formation_energy_eV_per_atom": -0.197, "structure_is_from": "the Materials Project"}, {"formula": "CuO", "space_group": "C2/c", "share_of_atoms": 0.4, "formation_energy_eV_per_atom": -0.813, "structure_is_from": "the Materials Project"}], "energy_above_that_mixture_meV_per_atom": 49}, "notes_on_the_results": {"notes": ["Through its 4 O, Ag shares edges with 4 Ag and 1 Cu, and corners with 4 Ag (Ag–O–Ag 67 to 171°) and 6 Cu. Through its 4 O, Cu shares edges with 2 Ag and 2 Cu, and corners with 12 Ag.", "The strongest bonds, judged by their lengths, form a three-dimensional network, which would be layers without the Ag–O bonds of 2.64 Å or more.", "Learned potentials relaxed some other structures of this formula and put them higher, and DFT didn't calculate them. The nearest is in space group I4/mmm, and is estimated to lie about 175 meV per atom higher.", "Occupations of the d shells' natural orbitals, out of 1 for each spin, with U = 3 eV on Cu: Cu, majority 1.00 × 3, 0.99, 0.97 and minority 1.00 × 3, 0.95, 0.46.", "The electrons with a U may settle in several states, and this is the lowest that a search found in this cell.", "It has no gap, as the valence and conduction bands overlap, by at least 0.23 eV.", "The crystal comes out as a metal with its U, which suits insulators: a U favours moments, and an order of charges or orbitals that would open a gap can be missed."]}, "run_times": {"relaxation_and_ground_state": ["The learned potential PET-MAD, first guess at the structure, which DFT may not use (5 atoms): 10 s on 4 vCPUs (AMD EPYC).", "r²SCAN+U single point, 11 runs: from 8 s (5 atoms, 135 k-points, spin-polarised) to 28 s (20 atoms, 24 k-points, spin-polarised, light settings) on 4 vCPUs (Intel Xeon), summing to 3.1 min.", "r²SCAN+U single point, 12 runs (spin-polarised): from 7 s (5 atoms, 1,920 k-points) to 86 s (20 atoms, 480 k-points) on 16 vCPUs, summing to 6.8 min.", "r²SCAN+U search for the lowest filling of the orbitals, 2 runs (spin-polarised, light settings): 9 s (5 atoms, 48 k-points) and 18 s (20 atoms, 12 k-points) on 4 vCPUs (Intel Xeon).", "r²SCAN+U relaxation, 3 runs (spin-polarised): from 10 s (5 atoms, 648 k-points, 8 steps) to 48 s (20 atoms, 160 k-points, 5 steps) on 16 vCPUs (AMD EPYC), summing to 1.7 min.", "r²SCAN+U single point with band energies, 3 runs (20 atoms, 480 k-points, spin-polarised): from 83 s (bands at 59 k-points) to 3.2 min (bands at 466 k-points) on 16 vCPUs, summing to 6.9 min.", "Together these used 4.4 vCPU-hours."]}}